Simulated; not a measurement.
{"formula": "K4AmO4", "space_group": "C2/m", "property": "refractive index and optical absorption", "method": {"name": "r²SCAN by independent particles, moved to HSE06's gap, without excitons, local fields, phonons or spin–orbit coupling", "program": "dft", "known_error": "In our test on PbTe, whose gap spin–orbit coupling nearly closes, this method falsely made it a solar cell of 28% efficiency."}, "notes": ["Spin–orbit coupling, which is left out, splits a partly filled f shell, and may change the gap and this spectrum markedly.", "The onsets share the error of HSE06's gap. We have no test on such magnets, and in our tests on four magnetic dioxides of actinides HSE06 missed the measured gap by 0.3 eV on average.", "The remaining notes are on the crystal's structure and ground state.", "Nearly all the compounds of Am from which the hull is built are copies of like elements' compounds, so a missing competing phase is likelier than usual.", "A partly filled 5f shell has several states in r²SCAN, and a calculation can end in one that is up to 0.1 eV per atom above the lowest, with another gap and another ranking of the magnetic orders. In our tests against measurement, r²SCAN bound trivalent americium too weakly, by about 0.8 eV for each Am atom, and tetravalent by 0.4. So it can make americium divalent where it really isn't.", "r²SCAN puts the filled 5f levels of americium too high and the empty ones too low, so the real gap may be much wider than r²SCAN's, as it was by 1.5 to 2 eV in our tests of three dioxides.", "The ground state's two gaps alone don't show whether spin–orbit coupling has inverted the bands.", "r²SCAN can choose the wrong magnetic order, or give one to a crystal that really has none."], "caution": "Some of these results are doubtful; see the notes after them.", "values": {"refractive_index_at_long_wavelengths": 1.9, "electronic_permittivity": 3.63, "refractive_index_at_589_nm": 1.89, "refractive_index_at_589_nm_by_polarisation": {"along b": 1.8, "at 20° from a": 1.91, "at 51° from c": 1.96}, "birefringence_at_long_wavelengths": 0.216, "birefringence_at_589_nm": 0.161, "abbe_number": null, "onset_of_direct_absorption_at_1_per_μm_eV": 1.47, "onset_above_band_gap_eV": 0.0, "onset_of_direct_absorption_at_10_per_μm_eV": 2.8, "direct_absorption_at_589_nm_per_μm": 1.5, "efficiency_of_an_ideal_solar_cell_0.5_μm_thick_by_direct_absorption_percent": 30.1}, "structure": {"cell": {"a": 12.613, "b": 3.678, "c": 8.837, "beta": 120.7}, "sites": [["K", "4i", 0.2084, 0, 0.8257], ["K", "4i", 0.3767, 0, 0.5955], ["Am", "2a", 0, 0, 0], ["O", "4i", 0.1737, 0, 0.2502], ["O", "4i", 0.4328, 0, 0.0947]], "relaxed_in": "r²SCAN", "starting_structure": "a guess, made by putting other elements into another crystal's structure, with its cell estimated from like compounds, by learned potentials and a fit to DFT's volumes"}, "ground_state": {"method": "r²SCAN", "program": "dft", "energy_above_hull_meV_per_atom": 30, "magnetic_order": "ferromagnetic", "kind_of_order_is_decided_in_this_method": false}, "notes_on_the_results": {"notes": ["Spin–orbit coupling takes much of r²SCAN's gap, so this spectrum, which lacks it, may be far from the real one.", "Every transition is moved up by 1.30 eV, which makes the least direct gap 1.47 eV, as in HSE06. That is also its band gap.", "The transition across r²SCAN's least direct gap, at Γ, is weak: its Kane energy 2|p|²/m is 0.17 eV, as a mean over polarisations. No transition at that point up to 3.0 eV higher has a mean Kane energy of 1 eV.", "Some polarisation reaches 1 per μm at 1.47 eV, and at 2.13 eV all of them do, a spread of 0.66 eV. The first polarisation lies along b and the last along b, 0° apart.", "Up to 8 eV, the mean ε₂, smoothed by 0.1 eV, has 5 peaks, of which the lowest in energy and the most prominent are 1.6 at 1.6 eV, 1.0 at 2.8 eV, 4.0 at 5.6 eV and 2.5 at 7.8 eV.", "Light of 589 nm lies above the direct gap, so the index there is the real part of a complex one, which we haven't tested and which can change fast with the wavelength. The mean index rises by 0.1956 from 656 to 486 nm, for an Abbe number of 4.6, which doesn't count, since the crystal absorbs at or near those wavelengths.", "The mean indices, the absorption, its onsets and the efficiency are from n and k averaged over the three principal polarisations, whose permittivities are the eigenvalues of the complex tensor. The electronic permittivity is the mean of those eigenvalues in the static limit, and so needn't be the mean index squared. At 589 nm the three polarisations have indices of 1.80, 1.92 and 1.95, and coefficients 4πk/λ of 0.63, 2.9 and 1.0 per μm. The onsets that are given for single polarisations are for linear ones, which needn't be these. Where the polarisations differ much, a real film or powder can be far from their mean, depending on its grains' size and orientation.", "Sunlight (AM1.5G) offers 29.9 mA/cm² above the band gap of 1.47 eV, of which a film 500 nm thick on a mirror, with no reflection at its front, absorbs 27.8. With only the radiative loss of a perfect absorber with that gap, a film's efficiency would be 30.1%. That is as uncertain as the absorption near the edge.", "The shift exceeds the gap that it corrects, so the strength of the absorption near the edge is uncertain. Where that absorption is strong, the index is uncertain too, even at long wavelengths. In a magnet one shift for all transitions is crude, and those within an ion's own shell, which colour many such crystals, are missing. With Am, spin–orbit coupling could lower the edge by anything from almost nothing to about 1.2 eV, and no value from this spectrum is corrected for that. If p, d or f levels of Am form a band edge, spin–orbit coupling mixes them, which can brighten a weak or forbidden transition, though not one that parity forbids, and can shrink the spread between polarisations. r²SCAN misplaces the f levels of Am, so the transitions from or to them are unreliable.", "The remaining notes are on the crystal's structure and ground state.", "The ground state's moments on americium are the spins alone, without the orbital moments that spin–orbit coupling brings. The real moments on americium, and their order, may be quite different, or they may vanish.", "The magnetic order is undecided, since the lowest states are too close to rank with confidence."]}, "run_times": {"this_property": ["HSE06 single point with band energies, 2 runs (9 atoms, 54 k-points, bands at 5 k-points, spin-polarised): 1.9 to 2.6 min each on 16 vCPUs (Intel Xeon).", "PBEsol+U single point, 2 runs (9 atoms, 24 k-points, spin-polarised): 9 to 13 s each on 4 vCPUs (Intel Xeon).", "PBEsol+U search for the lowest filling of the orbitals (9 atoms, 24 k-points, spin-polarised, light settings): 25 s on 4 vCPUs (Intel Xeon).", "r²SCAN single point with independent-particle optics, 2 runs (9 atoms, 288 k-points, spin-polarised): 43 s (1 k-point for the optics, 24 empty bands) and 4.4 min (47 empty bands, k·p interpolation between the k-points) on 16 vCPUs (Intel Xeon).", "Together these used 2.6 vCPU-hours."]}}